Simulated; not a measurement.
{"formula": "Cs3Ag2PuCl8", "space_group": "C2/m", "property": "Bader charges", "method": {"name": "r²SCAN+U (U = 1 eV on Pu), with Bader's analysis of the density", "program": "our DFT code", "known_error": "In our tests on over 100 crystals, our DFT code's and VASP's mean charges of an element differed by 0.01 e in the median, and by about 0.3 e at most, in perchlorates, where our DFT code's match a calculation with all the electrons."}, "notes": ["Sites are numbered by element in the order of the structure's list, and are given only where an element's atoms differ by 0.05 e or more.", "A Bader charge is not an oxidation state: in a salt it's usually smaller, and in an alloy it also counts how the atoms share the space.", "Our own script averages the atoms' charges, and gives any maximum of the density on a bond between two like atoms of a non-metal or metalloid to those atoms.", "The values leave out spin–orbit coupling.", "The remaining notes are on the crystal's structure and ground state.", "An order of f orbitals can distort a crystal far more here than it really does.", "With spin–orbit coupling a gap in r²SCAN+U is usually too narrow, so it needn't be nearer the real one than the gap without.", "r²SCAN+U can choose the wrong magnetic order, or give one to a crystal that really has none."], "caution": "The crystal's structure or ground state is in some doubt; see the notes after the results.", "structure": {"cell": {"a": 13.025, "b": 7.444, "c": 10.156, "beta": 91.03}, "sites": [["Cs", "2a", 0, 0, 0], ["Cs", "4i", 0.3349, 0, 0.6308], ["Ag", "4i", 0.3244, 0, 0.1843], ["Pu", "2c", 0, 0, 0.5], ["Cl", "4i", 0.1638, 0, 0.336], ["Cl", "4i", 0.34, 0, 0.9499], ["Cl", "8j", 0.0858, 0.25, 0.6602]], "relaxed_in": "r²SCAN+U (U = 1 eV on Pu)", "starting_structure": "a calculated one from the Alexandria database"}, "values": {"mean_charges_e": {"Cs": 0.89, "Ag": 0.58, "Pu": 2.02, "Cl": -0.73}, "charges_of_unlike_sites_e": {"Cs1": 0.93, "Cs2": 0.87}, "mean_basin_volumes_Å3": {"Cs": 41.5, "Ag": 26.0, "Pu": 20.0, "Cl": 35.9}}, "ground_state": {"method": "r²SCAN+U", "program": "our DFT code", "energy_above_hull_meV_per_atom": 65, "magnetic_order": "ferromagnetic", "kind_of_order_is_decided_in_this_method": false}, "notes_on_the_results": {"notes": ["The remaining notes are on the crystal's structure and ground state.", "The crystal's relaxation began in space group P-3m1 with 14 atoms in the primitive cell, and didn't keep that symmetry.", "The ground state's moments on plutonium are the spins alone, without the orbital moments that spin–orbit coupling brings. The real moments on plutonium, and their order, may be quite different, or they may vanish.", "The magnetic order is undecided, since the lowest states are too close to rank with confidence. The spins lie 7.4 Å or more apart and hardly couple, so they would be paramagnetic at all but the lowest temperatures."]}, "run_times": {"this_property": ["Our DFT code, r²SCAN+U single point with Bader charges (14 atoms, 108 k-points, spin-polarised): 72 s on 16 vCPUs (Intel Xeon)."]}}